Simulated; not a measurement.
{"formula": "Ca6AuSb2", "space_group": "P-62m", "property": "Bader charges", "method": {"name": "r²SCAN+rVV10, with Bader's analysis of the density", "program": "our DFT code", "known_error": "In our tests on over 100 crystals, our DFT code's and VASP's mean charges of an element differed by 0.01 e in the median, and by about 0.3 e at most, in perchlorates, where our DFT code's match a calculation with all the electrons."}, "notes": ["Sites are numbered by element in the order of the structure's list, and are given only where an element's atoms differ by 0.05 e or more.", "A Bader charge is not an oxidation state: in a salt it's usually smaller, and in an alloy it also counts how the atoms share the space.", "Our own script averages the atoms' charges, and gives any maximum of the density on a bond between two like atoms of a non-metal or metalloid to those atoms.", "Electrons between the atoms, as in an electride, count as an atom's unless the density has a maximum there.", "The values leave out spin–orbit coupling."], "values": {"mean_charges_e": {"Ca": 1.31, "Au": -3.34, "Sb": -2.26}, "charges_of_unlike_sites_e": {"Ca1": 1.34, "Ca2": 1.28}, "mean_basin_volumes_Å3": {"Ca": 16.7, "Au": 60.2, "Sb": 54.8}}, "structure": {"cell": {"a": 8.257, "c": 4.57}, "sites": [["Ca", "3f", 0.4084, 0, 0], ["Ca", "3g", 0.7527, 0, 0.5], ["Au", "1a", 0, 0, 0], ["Sb", "2d", "1/3", "2/3", 0.5]], "relaxed_in": "r²SCAN+rVV10", "starting_structure": "a calculated one from the Alexandria database"}, "ground_state": {"method": "r²SCAN+rVV10", "program": "our DFT code", "energy_above_hull_meV_per_atom": 19, "magnetic_order": "none"}, "run_times": {"this_property": ["Our DFT code, r²SCAN+rVV10 single point with Bader charges (9 atoms, 396 k-points): 37 s on 4 vCPUs (AMD EPYC)."]}}